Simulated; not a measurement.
{"formula": "RbBi2", "space_group": "Fd-3m", "property": "sound speeds, the Debye temperature, and rough estimates of the thermal conductivity", "method": {"name": "Christoffel's equation for sound, starting from the crystal as relaxed in PBE+D3", "program": "dft", "run_in": "PBE+D3", "by_quantity": ["Debye temperature, longitudinal speed of sound, transverse speed of sound: PBE+D3, from the elastic constants"], "in_general": "The elastic constants, from strained cells in the ground state's own method, give the speeds and the Debye temperature. Cahill's model gives the conductivity of a glass, and Slack's formula a rough one for the crystal, with no scattering calculated and the anharmonicity guessed from Poisson's ratio. In our test on 51 measured crystals, with r²SCAN's elastic constants, Slack's was typically off by a factor of 2.6, either way. The ground state's own program gives the stresses. Our own scripts fit the elastic constants to them, and apply the published formulas."}, "values": {"longitudinal_sound_speed_of_a_polycrystal_in_km/s": 2.44, "shear_sound_speed_of_a_polycrystal_in_km/s": 1.18, "Debye_mean_of_the_sound_speeds_in_km/s": 1.32, "highest_sound_speed_in_any_direction_in_km/s": 2.45, "lowest_sound_speed_in_any_direction_in_km/s": 1.17, "acoustic_impedance_of_a_polycrystal_in_MRayl": 18.8, "Debye_temperature_from_the_elastic_constants_in_K": 119, "least_lattice_thermal_conductivity_at_300_K_by_Cahill's_model_in_W/(m_K)": 0.24, "lattice_thermal_conductivity_at_300_K_by_Slack's_formula_in_W/(m_K)": null}, "structure": {"origin_choice": 2, "cell": {"a": 9.545}, "sites": [["Rb", "8a", 0.125, 0.125, 0.125], ["Bi", "16d", 0.5, 0.5, 0.5]], "relaxed_in": "PBE+D3", "starting_structure": "a calculated one from the Materials Project"}, "notes_on_the_results": {"notes": ["Sound, from the elastic constants by the DFT code's PBE+D3: in a polycrystal 2.44 km/s lengthwise and 1.18 in shear, from a bulk modulus of 31.7 GPa, a shear modulus of 10.6 GPa and a density of 7.69 g/cm³. Its acoustic impedance is 18.8 MRayl.", "The three waves' speeds in km/s are 2.45, 1.17 and 1.17 along a. Over all directions they range from 1.17 to 2.45.", "Debye temperature: 119 K, from a mean speed of 1.32 km/s, which is over the single crystal's directions and weights the slowest waves most.", "Cahill's model gives 0.24 W/(m K) at 300 K for the conductivity that its lattice would have as a glass, which is roughly the least that it could have.", "In PBE+D3 it is a metal, whose electrons carry and scatter heat, so Slack's estimate is left out."]}, "run_times": {"this_calculation": ["PBE+D3 relaxation in a fixed cell for the elastic constants, 2 runs (6 atoms, 10×10×10 k-mesh, 3 steps): 17 to 26 s each on 16 vCPUs."]}}